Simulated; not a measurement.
{"material": "amorphous Ni₆₇W₁₇Zr₁₆", "nominal_atomic_percent": {"Ni": 67.0, "W": 17.0, "Zr": 16.0}, "how_its_cells_were_made": "The learned potential PET-MAD-S 1.6 cooled 6 melts of about 100 atoms (starting temperature 2000 to 2400 K) at 16 to 19 K/ps, with its pressure corrected to DFT's, to 45% of their starting temperature, and then to 300 K in a few ps. VASP, in r²SCAN at one k-point, without spin, then relaxed each glass's atoms and volume at 0 K. So fast a quench leaves more disorder than a real glass has, and the composition may really crystallise or unmix.", "cell": "Number 4 of 6. One cell's values scatter about the glass's.", "atoms_in_the_cell": {"Ni": 67, "W": 17, "Zr": 16}, "structure": {"method": "A learned potential's quench, relaxed in r²SCAN by VASP.", "cubic_cell_side_angstrom": 10.98, "positions_angstrom": {"Ni": [[1.45, 4.82, 5.46], [7.7, 7.66, 10.95], [7.67, 2.52, 4.0], [4.65, 7.93, 6.99], [6.89, 7.48, 6.57], [8.24, 9.59, 1.21], [3.7, 8.19, 3.38], [10.8, 10.35, 9.37], [5.91, 1.41, 7.56], [7.67, 1.7, 9.63], [8.9, 3.85, 8.88], [6.6, 3.63, 8.25], [4.58, 1.76, 1.58], [2.14, 1.25, 1.63], [2.26, 7.73, 7.97], [0.63, 4.43, 9.91], [5.24, 5.54, 7.16], [8.14, 8.93, 4.54], [1.75, 2.72, 8.65], [10.32, 6.08, 8.18], [8.0, 6.58, 4.16], [8.98, 0.58, 5.04], [9.39, 0.01, 7.74], [8.77, 0.86, 0.68], [1.76, 10.04, 7.78], [4.3, 1.68, 5.76], [0.77, 3.64, 3.52], [10.91, 8.37, 8.13], [7.07, 4.15, 10.57], [9.85, 10.1, 3.23], [0.4, 5.41, 1.17], [5.93, 10.81, 9.24], [5.46, 6.62, 4.8], [1.76, 9.16, 10.21], [2.64, 2.04, 3.96], [2.33, 0.3, 5.77], [1.11, 0.13, 3.52], [5.74, 9.17, 0.2], [4.36, 6.01, 2.56], [0.58, 3.07, 1.16], [6.35, 0.78, 5.25], [9.58, 3.25, 4.98], [3.22, 6.48, 5.81], [1.22, 8.78, 3.63], [9.3, 7.57, 6.39], [2.82, 3.74, 2.23], [1.76, 0.58, 9.92], [5.31, 2.45, 3.63], [7.37, 5.68, 1.57], [6.43, 0.43, 0.56], [6.15, 3.28, 5.83], [5.66, 9.13, 4.81], [10.24, 7.75, 4.3], [10.09, 8.36, 10.55], [0.57, 1.06, 7.44], [4.8, 4.65, 9.63], [7.04, 5.87, 8.92], [5.55, 6.53, 0.13], [8.57, 7.82, 8.58], [2.46, 9.79, 1.81], [9.22, 3.33, 0.49], [4.34, 3.28, 7.63], [4.56, 10.4, 6.65], [2.25, 2.66, 6.37], [10.13, 5.55, 5.12], [1.08, 7.81, 1.16], [3.98, 6.92, 9.34]], "W": [[2.8, 2.83, 10.78], [3.62, 8.01, 0.71], [1.1, 6.84, 9.93], [8.23, 10.07, 9.8], [7.13, 2.63, 1.55], [5.25, 2.2, 10.03], [3.46, 1.04, 8.17], [6.18, 8.11, 9.03], [3.89, 10.95, 0.09], [5.1, 4.17, 1.17], [0.38, 1.75, 5.06], [0.83, 7.1, 6.12], [2.81, 8.89, 5.58], [2.95, 5.52, 0.27], [3.9, 9.41, 8.91], [9.96, 1.74, 2.66], [6.48, 4.7, 3.65]], "Zr": [[0.12, 10.45, 1.03], [6.25, 7.91, 2.51], [9.58, 7.63, 2.03], [1.73, 6.29, 3.22], [9.42, 4.6, 2.8], [10.47, 1.89, 9.82], [3.87, 4.23, 4.86], [10.89, 3.86, 7.21], [7.31, 0.01, 3.08], [7.28, 9.96, 6.85], [2.65, 5.09, 8.03], [8.31, 2.09, 6.95], [10.79, 9.85, 5.78], [7.92, 5.18, 6.46], [9.28, 5.74, 10.52], [3.99, 10.87, 3.59]]}}, "density": {"method": "The volume that VASP's r²SCAN gave after the learned potential's quench.", "known_error": "Against 31 measured amorphous metals it was 3% high on average, and its root-mean-square error in a change was 9%.", "g_per_cm3": 10.7}, "resistivity": {"method": "Calculated by the Kubo–Greenwood formula, in r²SCAN without spin, by our plane-wave PAW DFT code, at 500 eV on a shifted 3×3×3 mesh. The formula's delta function is broadened to a half-width of 0.1 eV at 1/e of its height. The conductivity is averaged over the axes. The structure is VASP's relaxed one, with no thermal motion, so the temperature enters only by the Fermi function. Spin–orbit coupling, localisation beyond the cell, and a real sample's impurities, voids and surfaces are left out.", "known_error": "It narrowly missed our bar on 93 measured amorphous metals with under 40% of Mn, Fe and Co. It was about 10% low on average, and the root-mean-square error of the logarithm was 26% (32% among films), against 53% for one constant. By a split made afterwards, the 71 that are based on transition metals give 21% against 28%, with 83% of clearly different pairs in the right order, where our bar is 85%. All ten that measure over 300 µΩ cm came out at 0.4 to 0.7 of that. Only one of the 93 held nitrogen, and none was a boride or phosphide of an early transition metal.", "at_300_k_microohm_cm": 153.0, "at_other_broadenings_microohm_cm": {"0.05 eV": 156.0, "0.2 eV": 151.0, "0.4 eV": 144.0}, "notes_on_the_results": {"cautions": ["Among the checked alloys that were calculated at 100 to 200 µΩ cm, one constant did as well as this method (22%), so a small difference from another such alloy may not be real."]}}, "density_of_states": {"method": "Our sums over the same levels, in r²SCAN without spin, by our plane-wave PAW DFT code, each broadened by exp(−x²/s²) with s = 0.15 eV, and counting both spins.", "known_error": "It wasn't checked against measurements. A measured Sommerfeld coefficient is larger than the bare one, by the electrons' coupling to vibrations and spins.", "at_the_fermi_level_per_ev_and_atom": 0.8}, "run_times": ["r²SCAN ground state and Kubo–Greenwood sums in our DFT code (100 atoms): 290 s on 16 vCPUs (AMD EPYC)."]}